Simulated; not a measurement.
{"formula": "Ta3SI7", "space_group": "P3m1", "property": "electric field gradients and quadrupole couplings", "method": {"name": "r²SCAN+rVV10", "program": "dft", "known_error": "In our tests on 74 crystals, 83 quadrupole couplings of various elements lay typically 10% from the measured ones, and within 25% four times in five, though small ones can be far off."}, "notes": ["The gradients are for atoms at rest. Vzz is the tensor's principal value of largest size. A coupling is the size of eQVzz/h, for the isotope's tabulated quadrupole moment Q (Stone, IAEA, INDC(NDS)-0833, 2021). A site's number counts its element's sites in the structure's order.", "Spin–orbit coupling is left out, which can move the gradients at and beside Ta and I. In our tests it moved some heavy elements' by next to nothing, and Bi's in Bi₂Se₃ by over half."], "caution": "Some of these results are doubtful; see the notes after them.", "values": {"sites": {"Ta": {"Vzz_1e21_V_per_m2": -21.8, "asymmetry": 0.03, "isotope": "181Ta", "quadrupole_coupling_size_MHz": 1674, "highest_NQR_line_MHz": 359}, "S": {"Vzz_1e21_V_per_m2": -1.77, "asymmetry": 0.0, "isotope": "33S", "quadrupole_coupling_size_MHz": 2.98, "highest_NQR_line_MHz": 1.49}, "I1": {"Vzz_1e21_V_per_m2": -18.7, "asymmetry": 0.0, "Vzz_axis": "along c", "isotope": "127I", "quadrupole_coupling_size_MHz": 311, "highest_NQR_line_MHz": 93.2}, "I2": {"Vzz_1e21_V_per_m2": -31.6, "asymmetry": 0.92, "Vzz_axis": "at 86° to its shortest bond (to Ta)", "isotope": "127I", "quadrupole_coupling_size_MHz": 526, "highest_NQR_line_MHz": 141}, "I3": {"Vzz_1e21_V_per_m2": -22.1, "asymmetry": 0.75, "Vzz_axis": "at 88° to its shortest bond (to Ta)", "isotope": "127I", "quadrupole_coupling_size_MHz": 367, "highest_NQR_line_MHz": 101}}}, "structure": {"cell": {"a": 7.567, "c": 6.769}, "sites": [["Ta", "3d", 0.1283, 0.8717, 0], ["S", "1a", 0, 0, 0.2545], ["I", "1b", "1/3", "2/3", 0.7878], ["I", "3d", 0.5022, 0.4978, 0.2289], ["I", "3d", 0.8312, 0.1688, 0.7255]], "relaxed_in": "r²SCAN+rVV10", "starting_structure": "a calculated one, made by putting other elements into a structure from the Materials Project or the Crystallography Open Database and relaxing it with the learned potential PET-OMat"}, "ground_state": {"method": "r²SCAN+rVV10", "program": "dft", "energy_above_hull_meV_per_atom": 0, "magnetic_order": "none"}, "notes_on_the_results": {"notes": ["By Löwdin's projections, I1's p orbital along the axis of Vzz holds 1.83 electrons, and the two across it 1.71 each on average; I2's p orbital along the axis of Vzz holds 1.87 electrons, and the two across it 1.69 each on average; I3's p orbital along the axis of Vzz holds 1.78 electrons, and the two across it 1.63 each on average. These counts move charge from anions to cations, so they compare only between sites with like neighbours, and to about 0.03 electron. In our tests an imbalance of under 0.2 electron followed the gradient poorly.", "Where the asymmetry is near 1, Vzz's sign and axis say little.", "The remaining notes are on the crystal's structure and ground state.", "At its size, the gap in r²SCAN+rVV10 is typically 20 to 40% too narrow, by our tests, and can be under half the real one."]}, "run_times": {"this_property": ["r²SCAN+rVV10 single point with electric field gradients (11 atoms, 150 k-points): 27 s on 4 vCPUs (Intel Xeon).", "r²SCAN+rVV10 single point (11 atoms, 150 k-points): 42 s on 4 vCPUs (Intel Xeon).", "Together these used 4.6 vCPU-minutes."]}}